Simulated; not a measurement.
{"material": "amorphous Ta₆₅Ir₂₁Si₁₄", "nominal_atomic_percent": {"Ir": 21.0, "Si": 14.0, "Ta": 65.0}, "how_its_cells_were_made": "The learned potential PET-MAD-S 1.6 cooled 6 melts of about 100 atoms (starting temperature 3300 to 3600 K) at 36 to 40 K/ps, with its pressure corrected to DFT's, to 45% of their starting temperature, and then to 300 K in a few ps. VASP, in r²SCAN at one k-point, without spin, then relaxed each glass's atoms and volume at 0 K. So fast a quench leaves more disorder than a real glass has, and the composition may really crystallise or unmix.", "cell": "Number 1 of 6. One cell's values scatter about the glass's.", "atoms_in_the_cell": {"Ir": 21, "Si": 14, "Ta": 65}, "structure": {"method": "A learned potential's quench, relaxed in r²SCAN by VASP.", "cubic_cell_side_angstrom": 11.909, "positions_angstrom": {"Ir": [[10.63, 9.61, 11.2], [9.04, 2.51, 8.58], [3.22, 1.32, 3.61], [5.86, 10.95, 1.48], [6.96, 11.16, 6.91], [2.99, 7.84, 2.56], [6.76, 9.71, 11.05], [10.77, 2.51, 1.72], [5.04, 0.38, 5.33], [10.19, 0.4, 10.01], [0.91, 2.59, 4.2], [8.09, 4.54, 7.16], [0.79, 9.09, 9.44], [10.87, 7.25, 5.75], [4.03, 3.16, 8.13], [7.79, 0.92, 4.83], [4.92, 5.96, 1.72], [8.07, 3.03, 2.85], [2.63, 9.51, 7.36], [2.8, 10.15, 0.91], [6.49, 1.41, 11.9]], "Si": [[8.54, 7.92, 10.51], [5.09, 1.73, 9.7], [1.73, 3.89, 10.77], [8.41, 11.53, 11.45], [11.85, 0.16, 5.37], [5.29, 5.72, 11.24], [8.92, 2.63, 6.09], [10.78, 10.43, 8.69], [6.72, 8.76, 7.08], [10.8, 9.14, 1.87], [7.1, 5.62, 3.02], [2.66, 10.76, 9.35], [3.0, 5.41, 6.44], [11.53, 4.31, 3.13]], "Ta": [[9.35, 5.01, 1.71], [9.59, 0.18, 6.95], [1.93, 3.1, 1.59], [6.86, 3.98, 0.66], [7.35, 6.88, 0.63], [3.53, 0.88, 1.03], [4.2, 3.37, 11.47], [0.9, 9.71, 3.34], [4.57, 3.6, 2.59], [9.96, 10.66, 3.84], [4.35, 7.47, 7.28], [9.12, 2.44, 11.53], [0.59, 6.12, 10.07], [7.18, 10.35, 4.16], [4.8, 9.65, 5.64], [4.54, 11.37, 10.94], [10.54, 7.83, 8.76], [8.23, 9.6, 1.35], [2.2, 7.72, 5.04], [7.32, 0.63, 9.36], [4.07, 0.27, 7.73], [8.91, 7.67, 3.23], [3.16, 8.14, 10.06], [5.61, 5.06, 7.17], [9.48, 5.1, 4.77], [3.58, 5.51, 9.25], [6.05, 7.44, 9.59], [4.75, 8.43, 0.4], [2.13, 1.85, 6.43], [11.39, 2.63, 6.64], [10.69, 5.23, 7.71], [8.24, 0.54, 2.03], [2.44, 1.49, 9.82], [1.37, 7.03, 7.65], [9.18, 9.19, 6.22], [0.79, 0.05, 7.96], [11.29, 3.26, 9.74], [10.23, 7.19, 0.37], [1.06, 11.1, 11.29], [0.06, 9.58, 6.49], [2.73, 5.92, 0.26], [2.35, 11.14, 5.32], [10.22, 1.67, 4.07], [10.57, 11.66, 1.02], [2.2, 5.27, 3.1], [0.58, 5.1, 5.46], [5.18, 9.93, 8.74], [1.03, 8.22, 0.37], [8.29, 9.87, 8.9], [11.9, 4.95, 0.54], [5.95, 8.16, 2.93], [8.17, 6.87, 8.03], [9.14, 5.26, 10.44], [11.72, 6.85, 3.01], [6.71, 3.77, 4.86], [6.72, 3.77, 9.71], [7.13, 6.95, 5.34], [0.99, 0.41, 2.57], [5.79, 1.16, 3.02], [4.67, 6.02, 4.5], [3.96, 10.45, 3.13], [6.47, 2.05, 7.13], [0.39, 1.77, 11.79], [1.41, 4.05, 8.08], [4.16, 3.18, 5.35]]}}, "density": {"method": "The volume that VASP's r²SCAN gave after the learned potential's quench.", "known_error": "Against 31 measured amorphous metals it was 3% high on average, and its root-mean-square error in a change was 9%.", "g_per_cm3": 15.9}, "resistivity": {"method": "Calculated by the Kubo–Greenwood formula, in r²SCAN without spin, by our plane-wave PAW DFT code, at 500 eV on a shifted 3×3×3 mesh. The formula's delta function is broadened to a half-width of 0.1 eV at 1/e of its height. The conductivity is averaged over the axes. The structure is VASP's relaxed one, with no thermal motion, so the temperature enters only by the Fermi function. Spin–orbit coupling, localisation beyond the cell, and a real sample's impurities, voids and surfaces are left out.", "known_error": "It narrowly missed our bar on 93 measured amorphous metals with under 40% of Mn, Fe and Co. It was about 10% low on average, and the root-mean-square error of the logarithm was 26% (32% among films), against 53% for one constant. By a split made afterwards, the 71 that are based on transition metals give 21% against 28%, with 83% of clearly different pairs in the right order, where our bar is 85%. All ten that measure over 300 µΩ cm came out at 0.4 to 0.7 of that. Only one of the 93 held nitrogen, and none was a boride or phosphide of an early transition metal.", "at_300_k_microohm_cm": 195.0, "at_other_broadenings_microohm_cm": {"0.05 eV": 201.0, "0.2 eV": 191.0, "0.4 eV": 180.0}, "notes_on_the_results": {"cautions": ["Among the checked alloys that were calculated at 100 to 200 µΩ cm, one constant did as well as this method (22%), so a small difference from another such alloy may not be real."]}}, "density_of_states": {"method": "Our sums over the same levels, in r²SCAN without spin, by our plane-wave PAW DFT code, each broadened by exp(−x²/s²) with s = 0.15 eV, and counting both spins.", "known_error": "It wasn't checked against measurements. A measured Sommerfeld coefficient is larger than the bare one, by the electrons' coupling to vibrations and spins.", "at_the_fermi_level_per_ev_and_atom": 0.62}, "run_times": ["r²SCAN ground state and Kubo–Greenwood sums in our DFT code (100 atoms): 364 s on 16 vCPUs (AMD EPYC)."]}